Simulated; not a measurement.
{"formula": "BP", "space_group": "F-43m", "property": "the electronic and static permittivities, Born charges and optical vibrations at Γ", "method": {"name": "the dielectric response, starting from the crystal as relaxed in HSE06+D3", "program": "our DFT code", "run_in": "HSE06+D3", "as_run": ["Our DFT code calculated the response to a field and the vibrations at Γ by perturbation theory in HSE06+D3, for the relaxed crystal."], "by_quantity": ["birefringence: HSE06+D3, of the electrons alone, at long wavelengths; in size", "refractive index: HSE06+D3, of the electrons alone, at long wavelengths"], "in_general": "Perturbation theory gives the electronic permittivity and, except in most magnets, the Born charges. Where it can't take the ground state's functional, another stands in. Harmonic vibrations give the ions' part. Against measurements, r²SCAN's electronic permittivity was typically 5% off (HSE06's 2%), at worst 31% high or 66% low, and the top frequency 3%. Across 120 crystals, r²SCAN's static permittivity was typically 4% off below 20, and 21% above. Our DFT code gives the electrons' response and force constants. A repeat uses VASP. Our own scripts take slopes where runs give only forces or Berry phases, impose symmetry and sum rules, find the modes, and apply Gonze and Lee's formulas."}, "notes": ["Our DFT code calculated the response to a field and the vibrations at Γ by perturbation theory in HSE06+D3, for the relaxed crystal."], "values": {"electronic_permittivity": 8.34, "static_permittivity": 8.5, "refractive_index": 2.888, "birefringence": 0, "lowest_optical_vibration_at_Γ_in_cm⁻¹": 865, "highest_vibration_at_Γ_without_the_longitudinal_shift_in_cm⁻¹": 865, "highest_vibration_at_Γ_with_the_longitudinal_shift_in_cm⁻¹": 871}, "structure": {"cell": {"a": 4.485}, "sites": [["B", "4a", 0, 0, 0], ["P", "4c", 0.25, 0.25, 0.25]], "relaxed_in": "HSE06+D3", "starting_structure": "a measured one from the Crystallography Open Database"}, "notes_on_the_results": {"notes": ["Electronic permittivity ε∞, with the ions held: 8.34. Well below the gap and above the vibrations, the mean gives a refractive index of 2.888.", "Born charges in e, as means over directions: B −0.57, P +0.57.", "Static permittivity, with the ions free and the cell held: 8.46. The ions' part comes from the vibration at 865 cm⁻¹, whose kinetic energy is 74% B and 26% P.", "Optical vibrations at Γ, without the longitudinal shift, in cm⁻¹: 865* (×3). Those marked * are infrared-active. With the field that a long polar wave brings, the highest frequency in any direction is 871 cm⁻¹."]}, "run_times": {"this_calculation": ["Our DFT code, HSE06+D3 DFPT Γ-point phonons with their ground state (2 atoms, 7×7×7 k-mesh): 26 s on 16 vCPUs (Intel Xeon).", "Our DFT code, HSE06 single point (2 atoms, 5×5×5 k-mesh): 1 s on 16 vCPUs (Intel Xeon).", "Our DFT code, HSE06 DFPT permittivity and Born charges with their ground state (2 atoms, 5×5×5 k-mesh, 6×6×6 k-mesh for the field's response in a reduced basis, 4×4×4 k-mesh for the exact exchange in that response): 11 s on 16 vCPUs (Intel Xeon).", "Together these used 10 vCPU-minutes."]}}